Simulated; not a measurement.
{"formula": "Ba2Mg3Si4", "space_group": "C2/m", "property": "Seebeck coefficient against doping and temperature", "of": {"carriers": "holes"}, "method": {"name": "Boltzmann equation at a constant relaxation time, on r²SCAN's bands with spin–orbit coupling", "program": "The DFT code and BoltzTraP2 26.3.1", "known_error": "In our tests on six undoped semimetals at 300 K, it had the wrong sign in four, and missed the measured coefficients by 9 to 177 μV/K. In later tests with the DFT code on ScAs and WSi₂, whose bands overlap by over 1 eV, it had the right signs, and missed their small coefficients by up to 7 μV/K. Our only test on a doped crystal whose bands overlap by over 0.1 eV in r²SCAN was Cu₃SbSe₄, which is really a semiconductor, and there it missed measured coefficients by up to 340 μV/K."}, "notes": ["BoltzTraP2 interpolated the bands from 744 k-points that symmetry leaves distinct, and misses further points near the edges by about 13 meV.", "Each mass is that of one parabolic band with as many holes and the same conductivity or Seebeck coefficient. Those are of the holes alone, and count the undoped crystal's own among them.", "The values without an axis are for grains of all orientations side by side. In so low a symmetry the axes are the conductivity's principal ones, which are found anew at each doping and temperature.", "While one sign of carrier conducts, the coefficient depends on how the relaxation time changes with energy, and not on its length. The second set of values has scattering in proportion to the density of states, which in doped crystals missed measurements by more, nearly always falling short, and sometimes had the wrong sign. Among undoped semimetals it had the measured sign in CoSi, NbP, NbAs, TaAs and ScAs, but on r²SCAN's bands not in Fe₂VAl.", "Doping only moves the Fermi level in the static crystal's bands, which is crude at 10²¹ per cm³. Phonon drag and polarons are left out, and whether the crystal can be so doped or so heated isn't calculated."], "caution": "Some of these results are doubtful; see the notes after them.", "structure": {"cell": {"a": 12.092, "b": 4.627, "c": 15.677, "beta": 94.86}, "sites": [["Ba", "4i", 0.0595, 0, 0.3654], ["Ba", "4i", 0.1585, 0, 0.0898], ["Mg", "4i", 0.1042, 0, 0.8448], ["Mg", "4i", 0.2192, 0, 0.5688], ["Mg", "4i", 0.3388, 0, 0.2948], ["Si", "4i", 0.2787, 0, 0.7455], ["Si", "4i", 0.401, 0, 0.4702], ["Si", "4i", 0.4407, 0, 0.0576], ["Si", "4i", 0.4754, 0, 0.7954]], "relaxed_in": "r²SCAN", "starting_structure": "a calculated one from the Materials Project"}, "values": {"seebeck_coefficient_microvolt_per_K": null}, "ground_state": {"method": "r²SCAN", "program": "dft", "energy_above_hull_meV_per_atom": 0, "magnetic_order": "none"}, "notes_on_the_results": {"notes": ["The interpolation misses further points near the edges by about 13 meV, which is more than our check allows. So the figures are only a guide, and aren't counted as this crystal's values.", "The undoped crystal's own electrons and holes change the coefficient by 10 μV/K or more up to 10²⁰ per cm³ at 300 K, up to 10²¹ at 600 K and up to 10²¹ at 900 K, and the second set's often at heavier doping and lower temperature too. Those values, of which some even have their sign reversed, hang on the overlap, and on giving electrons and holes the same relaxation time. r²SCAN can close a real gap. HSE06 gives these bands no gap.", "The bands have an overlap of 0.33 eV, against an overlap of 0.31 eV without spin–orbit coupling. A narrow gap or an overlap can change much with the method, and these results with it.", "Within 0.3 eV of their top, the valence bands have maxima at a point near k = (0.64, 0, 0) (2 valleys), at Γ (one valley, 0.11 eV lower), at a point near k = (0.33, 0.07, 0.17) (4 valleys, 0.16 eV lower) and at a point near k = (0.58, 0.13, 0.25) (4 valleys, 0.17 eV lower). Here k is in the reciprocal axes of the conventional cell. Valleys with a barrier of under 15 meV between them count as one.", "If the real crystal has a gap, even HSE06 may leave it too narrow or closed, since the structure was relaxed without one, which can move the bonds that set it.", "The undoped values hang on the overlap, and the coefficient above all on the assumption that electrons and holes have the same relaxation time. At 300, 600 and 900 K the two sets disagree even in its sign, so the bands alone don't settle it.", "The highest power factor is sought among the dopings of 10¹⁷ to 10²¹ per cm³ that give the coefficient the carriers' own sign, and leave the Fermi level within 0.5 eV of the overlap. At 300, 600 and 900 K it is still rising at one of those limits. At 300, 600 and 900 K its coefficient is under 100 μV/K in size, so the carriers' own conduction of heat would leave a poor thermoelectric."]}, "run_times": {"this_property": ["r²SCAN+SOC single point with band energies, 5 runs (18 atoms, 120 k-points): from 45 s (bands at 34 k-points) to 3.1 min (bands at 216 k-points) on 16 vCPUs (AMD EPYC), summing to 9.8 min.", "BoltzTraP2, band interpolation and Boltzmann transport (18 atoms, 14 bands, 744 irreducible k-points): 22 s on 4 vCPUs (AMD EPYC).", "BoltzTraP2, band interpolation and search for valleys (18 atoms, 14 bands, 744 irreducible k-points): 18 s on 4 vCPUs (AMD EPYC).", "Together these used 2.7 vCPU-hours."]}}